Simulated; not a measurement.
{"formula": "MgScInS4", "space_group": "Imma", "property": "electric field gradients and quadrupole couplings", "method": {"name": "r²SCAN", "program": "dft", "known_error": "In our tests on 74 crystals, 83 quadrupole couplings of various elements lay typically 10% from the measured ones, and within 25% four times in five, though small ones can be far off."}, "notes": ["The gradients are for atoms at rest. Vzz is the tensor's principal value of largest size. A coupling is the size of eQVzz/h, for the isotope's tabulated quadrupole moment Q (Stone, IAEA, INDC(NDS)-0833, 2021). A site's number counts its element's sites in the structure's order.", "Spin–orbit coupling is left out, which can move the gradients at and beside In. In our tests it moved some heavy elements' by next to nothing, and Bi's in Bi₂Se₃ by over half.", "The remaining notes are on the crystal's structure and ground state.", "The gap in r²SCAN is typically 20 to 30% too narrow, by our tests."], "caution": "Some of these results are doubtful; see the notes after them.", "values": {"sites": {"Mg": {"Vzz_1e21_V_per_m2": 0.5, "asymmetry": 0.01, "isotope": "25Mg", "quadrupole_coupling_size_MHz": 2.41, "highest_NQR_line_MHz": 0.723}, "Sc": {"Vzz_1e21_V_per_m2": -0.79, "asymmetry": 0.51, "isotope": "45Sc", "quadrupole_coupling_size_MHz": 4.18, "highest_NQR_line_MHz": 0.871}, "In": {"Vzz_1e21_V_per_m2": -3.38, "asymmetry": 0.91, "Vzz_axis": "along b", "isotope": "115In", "quadrupole_coupling_size_MHz": 63.1, "highest_NQR_line_MHz": 9.78}, "S1": {"Vzz_1e21_V_per_m2": 10.3, "asymmetry": 0.03, "isotope": "33S", "quadrupole_coupling_size_MHz": 17.2, "highest_NQR_line_MHz": 8.61}, "S2": {"Vzz_1e21_V_per_m2": 9.06, "asymmetry": 0.08, "isotope": "33S", "quadrupole_coupling_size_MHz": 15.2, "highest_NQR_line_MHz": 7.61}}}, "structure": {"cell": {"a": 7.534, "b": 7.568, "c": 10.73}, "sites": [["Mg", "4c", 0.25, 0.25, 0.25], ["Sc", "4a", 0, 0, 0], ["In", "4e", 0, 0.25, 0.6333], ["S", "8h", 0, 0.0198, 0.2393], ["S", "8i", 0.2349, 0.25, 0.0064]], "relaxed_in": "r²SCAN", "starting_structure": "a calculated one from the Alexandria database"}, "ground_state": {"method": "r²SCAN", "program": "dft", "energy_above_hull_meV_per_atom": 9, "magnetic_order": "none"}, "notes_on_the_results": {"notes": ["By Löwdin's projections, In's p orbital along the axis of Vzz holds 0.51 electrons, and the two across it 0.49 each on average. These counts move charge from anions to cations, so they compare only between sites with like neighbours, and to about 0.03 electron. In our tests an imbalance of under 0.2 electron followed the gradient poorly.", "Where the asymmetry is near 1, Vzz's sign and axis say little."]}, "run_times": {"this_property": ["r²SCAN single point with electric field gradients (14 atoms, 5×5×5 k-mesh): 12 s on 4 vCPUs (AMD EPYC).", "r²SCAN single point (14 atoms, 5×5×5 k-mesh): 18 s on 4 vCPUs (AMD EPYC).", "Together these used 2.0 vCPU-minutes."]}}